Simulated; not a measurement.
{"formula": "CeNi", "space_group": "Cmcm", "property": "electric field gradients and quadrupole couplings", "method": {"name": "r²SCAN", "program": "our DFT code", "known_error": "In our tests on 74 crystals, none a known magnet or with a U, 83 quadrupole couplings lay typically 10% from the measured ones, but small ones can be far off, and in four salts with nearly degenerate d orbitals Fe's Mössbauer splittings were mostly 1.6 to 3 times too large."}, "notes": ["The gradients are for atoms at rest. Vzz is the tensor's principal value of largest size. A coupling is the size of eQVzz/h, for the isotope's tabulated quadrupole moment Q (Stone, IAEA, INDC(NDS)-0833, 2021).", "Spin–orbit coupling is left out, which can move the gradients at and beside Ce. In our tests it moved some heavy elements' by next to nothing, and Bi's in Bi₂Se₃ by over half.", "The gradient at Ni is less sure than the known error says. In our repeats of gradients over 0.3 × 10²¹ V/m² that passed our other checks, our DFT code's and VASP's sizes differed by over a quarter at 17 of 48 sites of Ni and 12 of 44 of Ir, against 4% of all others.", "The gradients are those of the magnetic state, whose order, uneven filling of the orbitals or slight distortion can give a site a gradient or an asymmetry that the structure's symmetry forbids. Where it makes a site's atoms differ, the largest is given. An NQR line leaves out the hyperfine field of that order, which would split it.", "The remaining notes are on the crystal's structure and ground state.", "A real form can lie above another if it is made at high pressure or temperature. DFT can also misrank two forms, as r²SCAN puts rutile above anatase, and hcp Co above bcc.", "r²SCAN leaves the 4f electron of trivalent Ce at the Fermi level, which can make an insulator a metal. A partly filled 4f shell has several states in r²SCAN, and a calculation can end in one that is up to 0.1 eV per atom above the lowest.", "r²SCAN can give a metal moments that are too large, or that the real one lacks, and can choose the wrong order."], "structure": {"cell": {"a": 3.581, "b": 11.029, "c": 4.151}, "sites": [["Ce", "4c", 0, 0.1361, 0.25], ["Ni", "4c", 0, 0.4233, 0.25]], "relaxed_in": "r²SCAN", "starting_structure": "a calculated one from the Materials Project"}, "values": {"sites": {"Ce": {"Vzz_1e21_V_per_m2": null}, "Ni": {"Vzz_1e21_V_per_m2": 5.27, "asymmetry": 0.62, "Vzz_axis": "along a", "isotope": "61Ni", "quadrupole_coupling_size_MHz": 20.6, "highest_NQR_line_MHz": 11.0}}}, "ground_state": {"method": "r²SCAN", "program": "our DFT code", "energy_above_hull_meV_per_atom": 123, "magnetic_order": "ferromagnetic"}, "notes_on_the_results": {"notes": ["In 10²¹ V/m², Vzz comes out as +4.23 (asymmetry 0.00) at Ce. That isn't given as a value, since the f shell may be partly filled, and this calculation can't be relied on for which of its orbitals are filled.", "By Löwdin's projections, Ni's d orbitals hold 8.82 electrons, and dxy + dx²−y² − (dxz + dyz)/2 − dz² is −0.02, with z along the axis of Vzz. These counts move charge from anions to cations, so they compare only between sites with like neighbours, and to about 0.03 electron. A positive imbalance makes Vzz more positive, but uneven p orbitals, which aren't counted, often outweigh it.", "The remaining notes are on the crystal's structure and ground state.", "The crystal lies 123 meV per atom above another structure of this formula, one from Alexandria in space group Fd-3m."]}, "run_times": {"this_property": ["Our DFT code, r²SCAN single point with electric field gradients, 2 runs (4 atoms, spin-polarised): 2.0 min (4,860 k-points) and 4.5 min (12,342 k-points) on 16 vCPUs (AMD EPYC).", "Our DFT code, r²SCAN single point (4 atoms, 2,700 k-points, spin-polarised): 94 s on 16 vCPUs (AMD EPYC).", "Together these used 2.2 vCPU-hours."]}}